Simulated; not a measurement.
{"formula": "MgFeP4O12", "space_group": "C2/c", "property": "dielectric response", "method": {"name": "r²SCAN+U (U = 2.5 eV on Fe) finite displacements for the vibrations and the Born charges, by forces and Berry phases, and HSE06 perturbation theory for the electronic permittivity, at 0 K, in its magnetic order", "program": "dft", "known_error": "In our tests of this method on magnetic insulators in which HSE06 gave a value, most of them with a U, the electronic permittivity was typically 5% from the measured one (12 crystals, whose mean errors reached 10%), and the static one typically 7% (15, many measured at room temperature, whose mean errors reached 21%)."}, "notes": ["Perturbation theory here doesn't take r²SCAN with spin, so the electronic permittivity is HSE06's, on the same structure.", "The indices and the reflectance, at normal incidence, hold well below the gap and above the vibrations, and the polarisability is by Clausius and Mossotti's relation. A single permittivity is a mean over directions, and the single index and the reflectance follow from the mean electronic permittivity. The principal indices are listed lowest first, and the birefringence is their spread.", "Tensors have x along a and y in the plane of a and b, and a Born tensor is that of the atom at its site's listed position, with a row for each direction of the field. An element's sites are numbered in the structure's order.", "The listed frequencies are harmonic, at Γ and transverse, with each degenerate set given once. Stability away from Γ wasn't calculated.", "The remaining notes are on the crystal's structure and ground state.", "In our tests on oxides, the gap in r²SCAN with a U missed measured ones by 0.5 eV on average, and was about as often too wide as too narrow.", "r²SCAN+U can choose the wrong magnetic order, or give one to a crystal that really has none."], "values": {"static_permittivity": 5.59, "electronic_permittivity": 2.54, "ionic_permittivity": 3.05, "refractive_index": 1.59, "principal_refractive_indices": [1.584, 1.597, 1.602], "birefringence": 0.018, "reflectance_below_the_gap": 0.052, "electronic_polarisability_Å3_per_formula_unit": 17.5, "static_permittivity_tensor": [[5.55, 0, 0.54], [0, 5.76, 0], [0.54, 0, 5.46]], "electronic_permittivity_tensor": [[2.51, 0, 0.01], [0, 2.57, 0], [0.01, 0, 2.55]], "born_charges_e": [{"site": "Mg", "mean": 2.41, "tensor": [[2.39, 0, -0.13], [0, 2.43, 0], [0.04, 0, 2.39]]}, {"site": "Fe", "mean": 2.41, "tensor": [[2.26, -0.03, -0.25], [-0.12, 2.36, 0.19], [-0.34, 0.6, 2.6]]}, {"site": "P1", "mean": 3.54, "tensor": [[3.44, 0.2, 0.14], [-0.31, 3.79, 0.19], [0.35, -0.2, 3.38]]}, {"site": "P2", "mean": 3.61, "tensor": [[3.39, -0.56, 0.42], [-0.02, 3.71, 0.28], [0.24, 0.33, 3.73]]}, {"site": "O1", "mean": -1.45, "tensor": [[-1.21, -0.38, 0.27], [-0.31, -1.81, 0.46], [0.17, 0.46, -1.35]]}, {"site": "O2", "mean": -1.56, "tensor": [[-1.98, -0.06, 0.27], [-0.33, -1.24, 0.32], [0.25, 0.15, -1.46]]}, {"site": "O3", "mean": -1.7, "tensor": [[-1.51, 0.71, -0.55], [0.79, -2.04, 0.84], [-0.59, 0.84, -1.55]]}, {"site": "O4", "mean": -1.67, "tensor": [[-1.4, 0.65, -0.61], [0.51, -1.83, 0.82], [-0.57, 0.87, -1.78]]}, {"site": "O5", "mean": -1.6, "tensor": [[-1.99, -0.57, 0.09], [-0.44, -1.5, 0.35], [-0.04, 0.24, -1.32]]}, {"site": "O6", "mean": -1.57, "tensor": [[-1.06, 0.21, 0.15], [0.25, -1.48, -0.73], [0.34, -0.81, -2.15]]}], "infrared_active_frequencies_cm-1": [97, 98, 126, 141, 143, 157, 181, 184, 198, 205, 207, 221, 229, 245, 249, 282, 286, 290, 298, 318, 329, 331, 342, 344, 377, 384, 399, 408, 459, 466, 494, 501, 515, 522, 542, 563, 573, 583, 698, 700, 733, 734, 1004, 1016, 1021, 1034, 1099, 1112, 1120, 1120, 1262, 1264, 1301, 1339], "permittivity_that_each_adds": [0.04, 0.04, 0.01, 0.04, 0.01, 0.11, 0.03, 0.0, 0.0, 0.01, 0.03, 0.18, 0.0, 0.04, 0.05, 0.27, 0.0, 0.32, 0.06, 0.17, 0.11, 0.1, 0.0, 0.07, 0.07, 0.08, 0.03, 0.04, 0.02, 0.01, 0.19, 0.18, 0.01, 0.0, 0.08, 0.01, 0.01, 0.0, 0.03, 0.0, 0.03, 0.01, 0.19, 0.02, 0.01, 0.13, 0.05, 0.0, 0.01, 0.0, 0.02, 0.05, 0.05, 0.03], "other_optical_frequencies_cm-1": [75, 85, 94, 108, 130, 164, 170, 188, 195, 206, 217, 230, 241, 247, 291, 302, 302, 324, 331, 343, 359, 383, 391, 413, 416, 434, 447, 450, 450, 501, 540, 562, 569, 585, 597, 656, 673, 781, 808, 914, 914, 1053, 1064, 1070, 1081, 1143, 1164, 1254, 1294, 1325, 1326], "highest_polar_longitudinal_frequency_cm-1": 1374}, "structure": {"cell": {"a": 11.86, "b": 8.301, "c": 10.035, "beta": 119.12}, "sites": [["Mg", "4e", 0, 0.5497, 0.25], ["Fe", "4c", 0.25, 0.25, 0], ["P", "8f", 0.01, 0.2392, 0.4784], ["P", "8f", 0.1965, 0.009, 0.6957], ["O", "8f", 0.0316, 0.379, 0.4044], ["O", "8f", 0.0436, 0.2638, 0.9143], ["O", "8f", 0.0787, 0.1113, 0.1501], ["O", "8f", 0.1428, 0.1426, 0.5647], ["O", "8f", 0.198, 0.4241, 0.8185], ["O", "8f", 0.2284, 0.0788, 0.8452]], "relaxed_in": "r²SCAN+U (U = 2.5 eV on Fe)", "starting_structure": "a calculated one from the Materials Project"}, "ground_state": {"method": "r²SCAN+U", "program": "dft", "energy_above_hull_meV_per_atom": 0, "magnetic_order": "antiferromagnetic"}, "notes_on_the_results": {"notes": ["Of the 3.05 that the ions add to the mean permittivity, 0.32 comes from the vibration at 290 cm⁻¹ (kinetic energy 58% Mg and 28% O) and 0.27 from that at 282 cm⁻¹ (58% O, 25% Mg and 12% Fe). The lowest vibration that adds 0.1 or more is at 157 cm⁻¹ (58% O and 36% Fe), and adds 0.11. The polar vibrations' mean frequency, weighted by what each adds and taken over inverse squares, is 314 cm⁻¹. That leaves out those under 141 cm⁻¹, which together add only 0.08.", "The lowest optical vibration's kinetic energy is 93% O, and the highest one's 60% O and 40% P.", "The structure's symmetry forbids piezoelectricity.", "For comparison, the crystal was relaxed again and calculated wholly in PBEsol, with a U of 3.5 eV on Fe. Its volume there is 0.8% larger. Its gap on the k-mesh is then 3.60 eV. That gives a mean electronic permittivity of 2.75 and a static one of 6.04, with the lowest vibration at 71 cm⁻¹. That relaxation, and any run in PBEsol with phonons or Berry phases, count in this record's times, but not in its values."]}, "run_times": {"this_property": ["r²SCAN+U finite-difference Γ-point phonons with their ground state (36 atoms, 30 k-points, spin-polarised): 48 min on 16 vCPUs (AMD EPYC).", "r²SCAN+U single point with Berry-phase polarisation, 55 runs (36 atoms, 4×4×4 k-mesh, spin-polarised): 31 to 86 s each on 16 vCPUs, summing to 52 min.", "HSE06 single point (36 atoms, 9 k-points, spin-polarised): 5.5 min on 16 vCPUs (AMD EPYC).", "HSE06 DFPT permittivity and Born charges with their ground state (36 atoms, 9 k-points, further k-points of its own for the field's response, spin-polarised): 7.9 min on 32 vCPUs (AMD EPYC).", "PBEsol+U single point, 3 runs (36 atoms, spin-polarised): from 14 s (30 k-points) to 47 s (100 k-points) on 16 vCPUs (AMD EPYC), summing to 77 s.", "PBEsol+U search for the lowest filling of the orbitals (36 atoms, 9 k-points, spin-polarised, light settings): 17 s on 4 vCPUs (AMD EPYC).", "PBEsol+U relaxation (36 atoms, 30 k-points, spin-polarised, 7 steps): 23 s on 16 vCPUs (AMD EPYC).", "PBEsol+U single point with band energies, 2 runs (36 atoms, 100 k-points, spin-polarised): 45 s (bands at 76 k-points) and 57 s (bands at 70 k-points) on 16 vCPUs (AMD EPYC).", "PBEsol+U DFPT Γ-point phonons, permittivity and Born charges with their ground state (36 atoms, 30 k-points, further k-points of its own for the field's response, spin-polarised): 7.4 min on 16 vCPUs (AMD EPYC).", "Together these used 35 vCPU-hours."]}}